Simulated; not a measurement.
{"formula": "Mg2V2O7", "space_group": "C2/c", "property": "elastic stiffness", "method": {"name": "r²SCAN, from the stresses under strains of about 1% with the atoms relaxed, at 0 K", "program": "dft", "known_error": "In our tests of r²SCAN on semiconductors and insulators without moments, the bulk modulus was typically 6% from the measured one (167 crystals), and the shear modulus 4%, mostly too high (57)."}, "notes": ["The constants are the independent ones, in Voigt's notation, with x along a and y in the plane of a and b.", "The first three moduli are a polycrystal's, as Hill's means of Reuss's and Voigt's bounds, and they give the sound speeds and the Debye temperature. The hydrostatic bulk modulus is a single crystal's, in the limit of zero pressure. The minimum conductivity is Cahill's estimate of what vibrations alone would carry in the same solid fully disordered, at high temperature, and isn't the crystal's.", "An elastically stable crystal can still have unstable vibrations.", "The remaining notes are on the crystal's structure and ground state.", "In our tests on thirteen oxides of pentavalent V, the gap in r²SCAN was from 13% narrower than the measured one to 30% wider, and more often wider."], "caution": "Some of these results are doubtful; see the notes after them.", "values": {"bulk_modulus_GPa": 59.2, "shear_modulus_GPa": 35.1, "young_modulus_GPa": 87.9, "poisson_ratio": 0.25, "elastically_stable": true, "elastic_constants_GPa": {"C11": 55.0, "C12": 38.7, "C13": 35.4, "C22": 144, "C23": 69.1, "C33": 140, "C44": 57.3, "C55": 39.2, "C66": 29.8, "C15": -8.2, "C25": -6.0, "C35": -19.4, "C46": -8.6}, "density_g_per_cm3": 2.98, "hydrostatic_bulk_modulus_GPa": 48.9, "bulk_modulus_bounds_GPa": [48.9, 69.5], "shear_modulus_bounds_GPa": [31.9, 38.3], "universal_anisotropy_index": 1.4, "bulk_over_shear_modulus": 1.69, "young_moduli_along_x_y_z_GPa": [41.5, 99.3, 95.2], "linear_compressibilities_along_x_y_z_per_TPa": [16.0, 1.36, 3.15], "longitudinal_sound_speed_km_per_s": 5.97, "transverse_sound_speed_km_per_s": 3.43, "mean_sound_speed_km_per_s": 3.81, "debye_temperature_K": 479, "minimum_lattice_thermal_conductivity_W_per_m_K": 1.3}, "measured": ["Measured on Mg2V2O7 (phase not stated): density 3.1 g/cm³ (298 K).", "Measured on Mg2V2O7 (triclinic, P-1): density 3.1 g/cm³."], "structure": {"cell": {"a": 7.51, "b": 8.291, "c": 10.124, "beta": 111.64}, "sites": [["Mg", "8f", 0.1764, 0.0742, 0.4792], ["V", "8f", 0.2413, 0.2609, 0.7926], ["O", "4e", 0, 0.6781, 0.25], ["O", "8f", 0.1112, 0.094, 0.1042], ["O", "8f", 0.2203, 0.2638, 0.3628], ["O", "8f", 0.2221, 0.4105, 0.1177]], "relaxed_in": "r²SCAN", "starting_structure": "a guess, made by putting other elements into another crystal's structure, and relaxing or resizing it with learned potentials"}, "ground_state": {"method": "r²SCAN", "program": "dft", "energy_above_hull_meV_per_atom": 9, "magnetic_order": "none"}, "notes_on_the_results": {"notes": ["The crystal is so anisotropic that its polycrystal's bulk modulus, and what follows from that, is only a rough guide.", "The remaining notes are on the crystal's structure and ground state.", "The crystal lies 9 meV per atom above another structure of this formula, a measured one (COD 9009746) in space group P2_1/c."]}, "run_times": {"this_property": ["r²SCAN relaxation in a fixed cell for the elastic constants, 9 runs (22 atoms, 72 k-points): from 8 s (1 step) to 27 s (5 steps) on 16 vCPUs (AMD EPYC), summing to 3.0 min."]}}